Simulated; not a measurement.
{"formula": "Ba2NdSbO6", "space_group": "R-3", "property": "quasiparticle band gap", "method": {"name": "G₀W₀ from r²SCAN, without phonons or spin–orbit coupling, but for the values that name the coupling", "program": "our DFT code", "known_error": "In our tests on five crystals with 4f electrons in the core, to which it gave 4 to 7 eV, G₀W₀ from r²SCAN lay 0.4 to 2.2 eV above the measured gap, mostly an edge of absorption, which real 4f levels can lower."}, "notes": ["The 4f electrons of Nd are held in the core, so this is the gap between the other bands, and any 4f level inside it is missed. There is no harder PAW file with that core, so every run has the usual one for Nd.", "Spin–orbit coupling on Sb can narrow the gap by tenths of an eV or more where its p or d states form a band edge, above all a degenerate one.", "Excitons absorb light below this gap: by some tens of meV in a covalent semiconductor, by up to several tenths of an eV in an oxide, and by 1 to 4 eV where molecular ions or separate groups, such as NO₂⁻ or VO₄³⁻, hold them.", "Our DFT code gives the quasiparticle levels, and our own scripts extrapolate them in plane waves and k-points and interpolate them onto a denser mesh of k-points.", "Coordinates of k are in the reciprocal axes of the conventional cell.", "The remaining notes are on the crystal's structure and ground state.", "Nd is calculated as trivalent, with its 4f electrons held in the core, so their moment and levels are left out. Its PAW file is pslibrary's, regenerated with an added f projector that was set by agreement with VASP.", "The ground state's values with spin–orbit coupling are our DFT code's without it, plus the changes that VASP finds in r²SCAN, since our DFT code can't add it with our PAW files that hold 4f electrons in the core."], "values": {"band_gap_eV": 6.33, "gap_type": "indirect, but nearly direct", "valence_top_at": "zone-boundary point k = (0, 0.5, 1)", "conduction_bottom_at": "Γ", "least_direct_gap_eV": 6.39, "least_direct_gap_at": "Γ", "numerical_error_eV": 0.07, "quasiparticle_weight_at_valence_top": 0.77, "quasiparticle_weight_at_conduction_bottom": 0.83, "gap_between_the_same_states_in_r²SCAN_eV": 4.8, "gap_between_the_same_states_with_bare_exchange_eV": 14.4, "band_gap_with_spin_orbit_eV": 6.33, "least_direct_gap_with_spin_orbit_eV": 6.39}, "structure": {"cell": {"a": 6.087, "c": 14.798}, "sites": [["Ba", "6c", 0, 0, 0.251], ["Nd", "3a", 0, 0, 0], ["Sb", "3b", 0, 0, 0.5], ["O", "18f", 0.0273, 0.4727, 0.2443]], "relaxed_in": "r²SCAN", "starting_structure": "a calculated one from the Materials Project"}, "ground_state": {"method": "r²SCAN", "program": "our DFT code", "energy_above_hull_meV_per_atom": 0, "band_gap_eV": 4.8, "band_gap_with_spin_orbit_eV": 4.8, "magnetic_order_without_4f_moments": "none"}, "notes_on_the_results": {"notes": ["On 50 k-points, with the screening and the empty bands cut off at 100 eV, G₀W₀'s gap is an unconverged 6.07 eV. Extrapolating the mesh, from 16 and 50 points, changes that by 0.00 eV. Extrapolating the basis, by runs with harder PAW files and cutoffs of up to 260 eV on a coarser mesh, and by a remainder that is fitted to higher cutoffs in small cells, changes it by +0.26 eV. The numerical error is about ±0.07 eV, mostly from the basis.", "Spin–orbit coupling doesn't change the gap in VASP's r²SCAN on this structure, and so is taken not to change G₀W₀'s. That is only an estimate. The least direct gap with it is estimated in the same way. The coupling can't be added in our DFT code, since our PAW files with 4f electrons in the core are only scalar-relativistic."]}, "run_times": {"this_property": ["Our DFT code, G₀W₀@r²SCAN quasiparticle energies with their ground state, 5 runs (10 atoms): from 7 s (4 k-points, 400 bands, 100 eV screening cutoff) to 34 s (4 k-points, 1,551 bands, 260 eV screening cutoff) on 4 vCPUs, summing to 76 s.", "Our DFT code, G₀W₀@r²SCAN quasiparticle energies with their ground state (10 atoms, 50 k-points, 400 bands, 100 eV screening cutoff): 14 s on 16 vCPUs (AMD EPYC).", "Our DFT code, r²SCAN single point with band energies (10 atoms, 4×4×4 k-mesh, bands at 10 k-points): 9 s on 4 vCPUs (AMD EPYC).", "Together these used 9.4 vCPU-minutes."]}}